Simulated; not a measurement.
{"formula": "ZrPt2Zn2", "space_group": "I4/mmm", "property": "relaxed structure and formation energy", "method": {"name": "r²SCAN", "program": "our DFT code", "known_error": "On alloys and other crystals with few anions or none in our tests, it missed measured formation enthalpies by 0.05 eV per atom and volumes by 1.5% on average. Its competing phases and elements may have used any of our builds. Put on one zero, their energies agreed within 0.13 meV per atom in nine of ten, but about one magnetic run in fifty ended in another state."}, "notes": ["A learned potential took the relaxation's first steps, and DFT finished it. No distortion of lower symmetry was looked for, except any that an order of spins or orbitals brings, so the crystal may be unstable against one.", "The values with spin–orbit coupling rest on a further run, with no atom moved. All the others leave it out. In our tests on six compounds, our DFT code and VASP differed by 0.01 eV per atom on average in the coupling's effect on the formation energy.", "The hull is built from a list of measured and predicted phases of these elements, in the same method. Most of those were relaxed by a learned potential and then loosely by DFT, which in a few left the potential's cell as it was.", "In our tests the cohesive energies of 22 transition metals missed by 0.4 eV per atom on average, and a compound carries its elements' errors in proportion.", "The states at the Fermi level are averaged over about 0.1 eV.", "The formation energy is relative to ω-Zr (lower in r²SCAN than its usual form), fcc Pt and hcp Zn."], "caution": "Some of these results are doubtful; see the notes after them.", "structure": {"cell": {"a": 3.575, "c": 13.122}, "sites": [["Zr", "2a", 0, 0, 0], ["Pt", "4e", 0, 0, 0.3974], ["Zn", "4d", 0, 0.5, 0.25]], "relaxed_in": "r²SCAN", "before_relaxation": {"source": "a calculated one from the Alexandria database", "space_group": "I4/mmm", "cell": {"a": 3.607, "c": 13.245}, "sites": [["Zr", "2a", 0, 0, 0], ["Pt", "4e", 0, 0, 0.398], ["Zn", "4d", 0, 0.5, 0.25]]}}, "values": {"formation_energy_eV_per_atom": -0.742, "energy_above_hull_meV_per_atom": 80, "cohesive_energy_eV_per_atom": 4.74, "band_gap_eV": 0.0, "states_at_fermi_level_per_eV_per_atom": 0.41, "unenhanced_sommerfeld_coefficient_mJ_per_K2_per_mol_of_atoms": 0.96, "density_g_per_cm3": 12.12, "volume_Å3_per_atom": 16.77, "magnetic_order": "none", "formation_energy_with_spin_orbit_eV_per_atom": -0.724, "band_gap_with_spin_orbit_eV": 0.0, "states_at_fermi_level_with_spin_orbit_per_eV_per_atom": 0.41, "dimensions_of_bonding": 3, "is_polar": false, "nearest_neighbours_Å": {"Zn–Zn": 2.53, "Pt–Zn": 2.63, "Zr–Pt": 2.86}, "neighbours": {"Zr": "8 Pt at 2.86 Å and 4 Zr at 3.58 Å", "Pt": "4 Zn at 2.63 Å, 1 Pt at 2.69 Å and 4 Zr at 2.86 Å", "Zn": "4 Zn at 2.53 Å and 4 Pt at 2.63 Å"}, "shortest_distances_of_other_pairs_Å": {"Zr–Zn": 3.74}, "lowest_mixture_of_other_formulas": [{"formula": "ZrPt2Zn", "space_group": "Pmmn", "share_of_atoms": 0.533, "formation_energy_eV_per_atom": -0.978, "structure_is_from": "OQMD"}, {"formula": "PtZn3", "space_group": "I4/mmm", "share_of_atoms": 0.267, "formation_energy_eV_per_atom": -0.441, "structure_is_from": "the Materials Project"}, {"formula": "ZrPtZn", "space_group": "Cmcm", "share_of_atoms": 0.2, "formation_energy_eV_per_atom": -0.914, "structure_is_from": "Alexandria"}], "energy_above_that_mixture_meV_per_atom": 80}, "notes_on_the_results": {"notes": ["Another structure of this formula, one from Alexandria in space group P2_1/m, lies 54 meV per atom below the crystal. That structure has a formation energy of −0.796 eV per atom and 15.8 Å³ per atom, and is listed with 10 atoms in its primitive cell. On its own mesh of k-points, that structure's gap is zero in r²SCAN.", "No lower state came from starting with parallel or opposed spins."]}, "run_times": {"relaxation_and_ground_state": ["The learned potential PET-MAD, first guess at the structure, which DFT may not use (5 atoms): 12 s on 4 vCPUs (AMD EPYC).", "Our DFT code, r²SCAN single point, 10 runs: from 6 s (5 atoms, 400 k-points, spin-polarised, light settings) to 15 s (10 atoms, 196 k-points, spin-polarised, light settings) on 4 vCPUs (Intel Xeon), summing to 96 s.", "Our DFT code, r²SCAN single point (10 atoms, 288 k-points, spin-polarised, light settings): 32 s on 16 vCPUs (Intel Xeon).", "Our DFT code, r²SCAN relaxation (5 atoms, 512 k-points, 5 steps): 9 s on 4 vCPUs (Intel Xeon).", "Our DFT code, r²SCAN single point with band energies (5 atoms, 512 k-points, bands at 255 k-points): 28 s on 4 vCPUs (Intel Xeon).", "Our DFT code, r²SCAN single point with density of states (5 atoms, 243 k-points, 1,944-point k-mesh for the density of states): 12 s on 4 vCPUs (Intel Xeon).", "Our DFT code, r²SCAN+SOC single point with density of states (5 atoms, 243 k-points, 1,944-point k-mesh for the density of states): 10 s on 16 vCPUs (Intel Xeon).", "Together these used 22 vCPU-minutes."]}}